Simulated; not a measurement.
{"formula": "C38H28N2O8", "space_group": "P-1", "property": "band gap", "method": {"name": "HSE06, without phonons or spin–orbit coupling, but for the values that name the coupling", "program": "dft", "known_error": ""}, "notes": ["Coordinates of k are in the reciprocal axes of the conventional cell."], "structure": {"cell": {"a": 6.463, "b": 7.933, "c": 15.281, "alpha": 96.17, "beta": 101.5, "gamma": 102.23}, "sites": [["C", "2i", 0.0211, 0.1303, 0.1961], ["C", "2i", 0.0556, 0.4466, 0.193], ["C", "2i", 0.1008, 0.9892, 0.2206], ["C", "2i", 0.1404, 0.3017, 0.2291], ["C", "2i", 0.2338, 0.5665, 0.4439], ["C", "2i", 0.1897, 0.2735, 0.6512], ["C", "2i", 0.2205, 0.2697, 0.9911], ["C", "2i", 0.2473, 0.162, 0.5887], ["C", "2i", 0.3047, 0.0184, 0.2783], ["C", "2i", 0.2968, 0.1308, 0.0211], ["C", "2i", 0.3406, 0.3316, 0.2923], ["C", "2i", 0.3265, 0.4367, 0.6872], ["C", "2i", 0.4223, 0.1881, 0.3139], ["C", "2i", 0.4247, 0.6163, 0.4043], ["C", "2i", 0.4579, 0.3095, 0.8979], ["C", "2i", 0.476, 0.5071, 0.3369], ["C", "2i", 0.4367, 0.2194, 0.5601], ["C", "2i", 0.4603, 0.0761, 0.9863], ["C", "2i", 0.4571, 0.8285, 0.0762], ["H", "2i", 0.0088, 0.8568, 0.194], ["H", "2i", 0.0018, 0.6187, 0.547], ["H", "2i", 0.1345, 0.8903, 0.8507], ["H", "2i", 0.0382, 0.2344, 0.6719], ["H", "2i", 0.0907, 0.3114, 0.0163], ["H", "2i", 0.1882, 0.5045, 0.8904], ["H", "2i", 0.144, 0.033, 0.5614], ["H", "2i", 0.2262, 0.0669, 0.0709], ["H", "2i", 0.2828, 0.5229, 0.7367], ["H", "2i", 0.3706, 0.9085, 0.2958], ["H", "2i", 0.3296, 0.8595, 0.1067], ["H", "2i", 0.4218, 0.7889, 0.6388], ["H", "2i", 0.4804, 0.1387, 0.5084], ["H", "2i", 0.5198, 0.3826, 0.8488], ["O", "2i", 0.1189, 0.4054, 0.4189], ["O", "2i", 0.1328, 0.6085, 0.8675], ["O", "2i", 0.1507, 0.6008, 0.2139], ["O", "2i", 0.1901, 0.6721, 0.499], ["N", "2i", 0.2978, 0.3576, 0.93]], "relaxed_in": "r²SCAN+rVV10", "starting_structure": "a measured one from the Crystallography Open Database"}, "values": {"band_gap_eV": 3.49, "gap_type": "direct", "valence_top_at": "zone-boundary point k = (0.5, 0, −0.5)", "conduction_bottom_at": "zone-boundary point k = (0.5, 0, −0.5)", "least_direct_gap_eV": 3.49, "band_gap_with_spin_orbit_eV": 3.49}, "ground_state": {"method": "r²SCAN+rVV10", "program": "dft", "energy_above_hull_meV_per_atom": 195, "band_gap_eV": 2.64, "magnetic_order": "none"}, "notes_on_the_results": {"notes": ["Spin–orbit coupling doesn't change the gap in r²SCAN on this structure, and so is taken not to change HSE06's.", "The remaining notes are on the crystal's structure and ground state.", "Its volume ends 8% smaller than in the measured structure from which it began. The calculation leaves out thermal and zero-point expansion."]}, "run_times": {"this_property": ["HSE06 single point with band energies (76 atoms, 12 k-points, bands at 6 k-points): 30 s on 32 vCPUs (Intel Xeon).", "r²SCAN single point, 2 runs (76 atoms): 14 s (18 k-points) and 39 s (60 k-points) on 16 vCPUs (Intel Xeon).", "r²SCAN single point with band energies, 3 runs (76 atoms, 18 k-points): from 13 s (bands at 24 k-points) to 49 s (bands at 74 k-points) on 16 vCPUs, summing to 78 s.", "r²SCAN+SOC single point with band energies (76 atoms, 18 k-points, with a search for the band edges over many further k-points): 2.2 min on 16 vCPUs (Intel Xeon).", "Together these used 87 vCPU-minutes.", "Of these, the runs added for a study of the band edges with spin–orbit coupling (methods run: r²SCAN, r²SCAN+SOC) used 71 vCPU-minutes.", "A calculation may also rest on runs that weren't added for it."]}}